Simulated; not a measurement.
{"formula": "Ru(CO)3(BF4)2·3H2O", "space_group": "R-3", "property": "electric field gradients and quadrupole couplings", "method": {"name": "r²SCAN+rVV10", "program": "dft", "known_error": "In our tests on 74 crystals, 83 quadrupole couplings of various elements lay typically 10% from the measured ones, and within 25% four times in five, though small ones can be far off."}, "notes": ["The gradients are for atoms at rest. Vzz is the tensor's principal value of largest size. A coupling is the size of eQVzz/h, for the isotope's tabulated quadrupole moment Q (Stone, IAEA, INDC(NDS)-0833, 2021). A site's number counts its element's sites in the structure's order.", "Our tests had no ²H. Where water or a CH₃, NH₃ or NH₄ group turns, a measured coupling is an average, and can be far smaller.", "The remaining notes are on the crystal's structure and ground state.", "In a crystal of molecules, the gap in r²SCAN+rVV10 was typically 35 to 45% narrower than by G₀W₀ in our tests."], "structure": {"cell": {"a": 7.405, "c": 34.06}, "sites": [["Ru", "6c", 0, 0, 0.0804], ["H", "18f", 0.0411, 0.4488, 0.3852], ["H", "18f", 0.0492, 0.4298, 0.6369], ["B", "6c", 0, 0, 0.2234], ["B", "6c", 0, 0, 0.3555], ["C", "18f", 0.0941, 0.57, 0.7793], ["O", "18f", 0.0486, 0.4852, 0.2015], ["O", "18f", 0.0861, 0.5685, 0.6272], ["F", "6c", 0, 0, 0.1829], ["F", "6c", 0, 0, 0.3144], ["F", "18f", 0.0308, 0.839, 0.3693], ["F", "18f", 0.0441, 0.848, 0.2378]], "relaxed_in": "r²SCAN+rVV10", "starting_structure": "a measured one from the Crystallography Open Database"}, "values": {"sites": {"Ru": {"Vzz_1e21_V_per_m2": 1.22, "asymmetry": 0.0, "isotope": "101Ru", "quadrupole_coupling_size_MHz": 13.6, "highest_NQR_line_MHz": 4.07}, "H1": {"Vzz_1e21_V_per_m2": 3.46, "asymmetry": 0.11, "isotope": "2H", "quadrupole_coupling_size_MHz": 0.239, "highest_NQR_line_MHz": 0.186}, "H2": {"Vzz_1e21_V_per_m2": 3.53, "asymmetry": 0.1, "isotope": "2H", "quadrupole_coupling_size_MHz": 0.244, "highest_NQR_line_MHz": 0.189}, "B1": {"Vzz_1e21_V_per_m2": -0.24, "asymmetry": 0.0, "Vzz_axis": "along c (towards a neighbouring F)", "isotope": "11B", "quadrupole_coupling_size_MHz": 0.239, "highest_NQR_line_MHz": 0.12}, "B2": {"Vzz_1e21_V_per_m2": -0.036, "asymmetry": 0.0, "Vzz_axis": "along c (towards a neighbouring F)", "isotope": "11B", "quadrupole_coupling_size_MHz": 0.036, "highest_NQR_line_MHz": 0.018}, "C": {"Vzz_1e21_V_per_m2": -6.58, "asymmetry": 0.01}, "O1": {"Vzz_1e21_V_per_m2": -2.67, "asymmetry": 0.08, "isotope": "17O", "quadrupole_coupling_size_MHz": 1.65, "highest_NQR_line_MHz": 0.495}, "O2": {"Vzz_1e21_V_per_m2": -12.0, "asymmetry": 0.65, "isotope": "17O", "quadrupole_coupling_size_MHz": 7.41, "highest_NQR_line_MHz": 2.08}, "F1": {"Vzz_1e21_V_per_m2": 14.7, "asymmetry": 0.0}, "F2": {"Vzz_1e21_V_per_m2": 14.3, "asymmetry": 0.0}, "F3": {"Vzz_1e21_V_per_m2": 14.8, "asymmetry": 0.06}, "F4": {"Vzz_1e21_V_per_m2": 14.1, "asymmetry": 0.07}}}, "ground_state": {"method": "r²SCAN+rVV10", "program": "dft", "energy_above_hull_meV_per_atom": 15, "magnetic_order": "none"}, "notes_on_the_results": {"notes": ["By Löwdin's projections, B1's p orbital along the axis of Vzz holds 0.52 electrons, and the two across it 0.51 each on average; B2's p orbital along the axis of Vzz holds 0.51 electrons, and the two across it 0.51 each on average. These counts move charge from anions to cations, so they compare only between sites with like neighbours, and to about 0.03 electron. In our tests an imbalance of under 0.2 electron followed the gradient poorly.", "The remaining notes are on the crystal's structure and ground state.", "Its volume ends 6% smaller than in the measured structure from which it began. The calculation leaves out thermal and zero-point expansion."]}, "run_times": {"this_property": ["r²SCAN+rVV10 single point with electric field gradients (52 atoms, 81 k-points): 11 s on 16 vCPUs (AMD EPYC).", "r²SCAN+rVV10 single point (52 atoms, 81 k-points): 28 s on 16 vCPUs (Intel Xeon).", "Together these used 10 vCPU-minutes."]}}